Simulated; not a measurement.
{"property": "the formation energy of a kink in a step, from a kinked vicinal face", "crystal": "fcc Ir", "terrace": "(111)", "step": "the A step (close-packed, with a square microfacet)", "kinked_faces": "(9 7 13)", "series": ["Kinks in the A step (close-packed, with a square microfacet) on Ir(111), by the kinks' spacing", "Kinks every 2.5 periods in the A step (close-packed, with a square microfacet) between the (111) terraces of fcc crystals, by the crystal"], "method": "Plane-wave PAW DFT in VASP 6.6.1, in r²SCAN+rVV10, PBEsol, RPBE and LDA, with the dataset Ir (made for PBE), a cutoff of 400 eV and 0.3 eV of first-order Methfessel–Paxton smearing, from which the energies are extrapolated to none. In rVV10, b is 11.95. PBEsol relaxed the atoms, keeping their symmetry, until no force passed 0.008 eV/Å, with rough real-space projectors and at least 12 k-points in the whole zone. Each method's energy is a single point on that structure, stretched to the method's own bulk lattice, on at least 61 k-points in PBEsol and as dense a mesh in the others. Each slab's energy includes a small correction for the truncation of its Ewald sum. The runs have no spin. There is no spin–orbit, zero-point or thermal term. No reconstruction was tried, though some real faces and edges have one.", "definitions": "At a kink a step moves sideways by one row of atoms. Its energy is that of a vicinal face with regularly kinked steps, less that of its terraces, from flat slabs, and less that of the same length of straight step, from a vicinal face with nearly the same terraces' width and thickness. It includes the kinks' interaction at this spacing. The distance between thermal kinks is an estimate for independent single kinks with no vibrational entropy: a × (1 + exp(ε/kT)/2), where a is the spacing of the edge's atoms and ε is the kink's energy. Each slab was cut from the bulk crystal with a centre of inversion, so that its two faces are alike, and no atom is held. Lengths are in Å, and atoms are listed from the outermost in. Neighbours are those within 3.25 Å as cut. An atom's move and the mean change in its distances to them are from the slab as cut. Its d centre is the mean energy of its filled d states, relative to the Fermi level.", "kink_energy_meV": {"r²SCAN+rVV10": 259, "PBEsol": 283, "RPBE": 220, "LDA": 294}, "changes_in_PBEsol's_kink_energy_in_numerical_checks": {"slabs about 9.5 Å thick in place of 12.5": "+53 meV (19%)", "a k-mesh about 1.25 times as coarse each way": "+2 meV (1%)", "slabs about 18 Å thick in place of 12.5": "-7 meV (2%)"}, "trial_with_spin": "In r²SCAN+rVV10, on the relaxation's k-mesh and begun with 1 μB on each transition-metal atom, the thinner kinked slab kept no moment over 0.05 μB.", "mean_distance_between_thermal_kinks_nm": {"25 °C": {"r²SCAN+rVV10": 3300.0, "PBEsol": 8100.0, "RPBE": 710.0, "LDA": 13000.0}, "200 °C": {"r²SCAN+rVV10": 79.0, "PBEsol": 140.0, "RPBE": 30.0, "LDA": 180.0}, "400 °C": {"r²SCAN+rVV10": 12.0, "PBEsol": 18.0, "RPBE": 6.3, "LDA": 22.0}}, "straight_step's_energy_at_this_thickness_meV_per_period": {"r²SCAN+rVV10": 722, "PBEsol": 722, "RPBE": 591, "LDA": 743}, "in_PBEsol": {"kinked_slabs": [{"kinks'_spacing_ang": 6.8, "terraces'_mean_width_ang": 9.1, "missing_neighbours_per_kink_beyond_the_straight_step's": 1.0, "fall_in_the_kink's_energy_by_relaxation_meV": 98, "face": "(9 7 13)", "atoms": {"Ir": 55}, "thickness_in_the_terrace's_layers": 5.7, "cell_ang": [[7.175, 0.0, 0.0], [1.538, 8.862, 0.0], [0.0, 0.0, 24.0]], "upper_face's_atoms_that_lack_neighbours": ["Ir at 6.70 5.33 17.82; 6 neighbours; moved by +0.03 -0.15 -0.16; bonds -3.4%; d centre -2.78 eV", "Ir at 2.01 4.52 17.62; 7 neighbours; moved by -0.04 -0.11 -0.15; bonds -2.6%; d centre -2.92 eV", "Ir at 4.60 3.74 17.43; 8 neighbours; moved by -0.01 -0.03 -0.11; bonds -1.4%; d centre -3.06 eV", "Ir at 7.18 2.86 17.23; 9 neighbours; moved by +0.01 -0.04 -0.10; bonds -1.4%; d centre -3.28 eV", "Ir at 2.57 2.04 17.02; 9 neighbours; moved by +0.01 -0.01 -0.08; bonds -1.1%; d centre -3.23 eV", "Ir at 5.12 1.19 16.81; 9 neighbours; moved by +0.00 +0.01 -0.07; bonds -1.0%; d centre -3.24 eV", "Ir at 0.49 0.32 16.60; 9 neighbours; moved by -0.02 +0.00 -0.06; bonds -1.0%; d centre -3.23 eV", "Ir at 4.58 8.36 16.40; 9 neighbours; moved by -0.03 +0.03 -0.04; bonds -1.0%; d centre -3.23 eV", "Ir at 7.15 7.49 16.28; 10 neighbours; moved by -0.03 +0.02 +0.07; bonds +0.3%; d centre -3.24 eV", "Ir at 2.56 6.62 16.04; 10 neighbours; moved by +0.00 +0.01 +0.05; bonds +0.0%; d centre -3.29 eV", "Ir at 5.10 5.79 15.84; 11 neighbours; moved by -0.03 +0.04 +0.07; bonds -0.2%; d centre -3.61 eV"]}], "straight_slab": {"terraces'_width_ang": 8.6, "face": "(335)", "atoms": {"Ir": 21}, "thickness_in_the_terrace's_layers": 5.7, "cell_ang": [[2.712, 0.0, 0.0], [1.356, 8.892, 0.0], [0.0, 0.0, 23.7]], "upper_face's_atoms_that_lack_neighbours": ["Ir at 2.71 4.84 17.56; 7 neighbours; moved by +0.00 -0.13 -0.14; bonds -2.3%; d centre -2.87 eV", "Ir at 1.36 2.66 17.02; 9 neighbours; moved by +0.00 -0.03 -0.09; bonds -1.2%; d centre -3.27 eV", "Ir at 2.71 0.41 16.47; 9 neighbours; moved by +0.00 +0.00 -0.06; bonds -0.9%; d centre -3.21 eV", "Ir at 2.71 7.03 16.01; 10 neighbours; moved by +0.00 +0.00 +0.07; bonds +0.1%; d centre -3.26 eV"]}}, "bulk_lattices_ang": {"r²SCAN+rVV10": {"a": 3.848}, "PBEsol": {"a": 3.835}, "RPBE": {"a": 3.888}, "LDA": {"a": 3.826}}, "run_times": ["r²SCAN+rVV10 fit of a bulk lattice, in VASP (1 atoms): 113 s on 16 vCPUs (AMD EPYC).", "PBEsol fit of a bulk lattice, in VASP (1 atoms): 34 s on 16 vCPUs (AMD EPYC).", "RPBE fit of a bulk lattice, in VASP (1 atoms): 33 s on 16 vCPUs (AMD EPYC).", "LDA fit of a bulk lattice, in VASP (1 atoms): 56 s on 16 vCPUs (AMD EPYC).", "PBEsol relaxation of a slab, in VASP, 12 runs (4 to 30 atoms): 45 to 536 s each on 16 vCPUs (AMD EPYC, Intel Xeon).", "r²SCAN+rVV10 single point of a slab, in VASP, 10 runs (4 to 21 atoms): 92 to 1,298 s each on 16 vCPUs (AMD EPYC, Intel Xeon).", "PBEsol relaxation of a slab, in VASP, 3 runs (41 to 79 atoms): 661 to 1,603 s each on 32 vCPUs (AMD EPYC, Intel Xeon).", "r²SCAN+rVV10 single point of a slab, in VASP, 2 runs (41 to 55 atoms): 826 to 7,577 s each on 32 vCPUs (AMD EPYC, Intel Xeon).", "PBEsol single point of a slab, in VASP, 13 runs (4 to 30 atoms): 43 to 1,558 s each on 16 vCPUs (AMD EPYC).", "PBEsol single point of a slab, in VASP, 4 runs (41 to 79 atoms): 1,044 to 5,253 s each on 32 vCPUs (AMD EPYC, Intel Xeon).", "RPBE single point of a slab, in VASP, 10 runs (4 to 21 atoms): 36 to 420 s each on 16 vCPUs (AMD EPYC, Intel Xeon).", "RPBE single point of a slab, in VASP (55 atoms): 3,124 s on 32 vCPUs (AMD EPYC).", "LDA single point of a slab, in VASP, 10 runs (4 to 21 atoms): 27 to 530 s each on 16 vCPUs (AMD EPYC, Intel Xeon).", "LDA single point of a slab, in VASP (55 atoms): 1,749 s on 32 vCPUs (AMD EPYC)."]}